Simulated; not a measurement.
{"what": "The passage of one Na atom through monolayer 1H-MoTe₂ with one Te vacancy in the upper face.", "series": ["Metals through monolayer 1H-MoTe₂ with one Te vacancy in the upper face (the metal changes)", "Na through openings in monolayer 1H-MoTe₂ (the opening changes)", "Na through sheets with one chalcogen vacancy in the upper face (the sheet changes)"], "method": "Plane-wave PAW DFT in our DFT code, with a smooth cutoff about 450 eV, Gaussian smearing of 0.01 eV, a dipole correction and a search for lower electronic states at each minimum and top. Structures, and every value that names no other method, are from r²SCAN+rVV10 on Γ alone, at its own lattice constant. The values of HSE06+rVV10, rev-vdW-DF2, RPBE are single points at those structures, and not their own minima or saddles. HSE06's rVV10 has our DFT code's own fitted damping. RPBE has no dispersion. Each value under energies includes the change that r²SCAN+rVV10 gave on a Γ-centred 3×3 k-mesh. The periodic cell is neutral, with one guest, and the sheet free-standing, with no substrate, metal film or field. Energies are static, with no zero-point or thermal terms, and with collinear spin and no spin–orbit coupling.", "search": "The learned potential PET-MAD-S 1.6 proposed the structures: it dropped the atom on up to ten spots of each face (or of one, where they're alike) and put it at 16 random places in the sheet, all within 2.6 Å of the defect's middle, and relaxed 14 ways through, of which 2 had their minima relaxed in DFT. The minima and tops given here were then relaxed in r²SCAN+rVV10, with every atom free and the cell fixed, the tops by a climbing elastic band. The atom was also dropped into the widest channel in r²SCAN+rVV10 itself. The path is the lowest over all those hops, which may be joined through copies by symmetry. Hops that looked far lower than the highest weren't climbed. No path was tried on which the atom stays behind in place of one of the sheet's, so a lower route may exist. Bands were split at their relaxed dips, which then count as stops.", "lab_check": "The barriers are unchecked, as we found no measured one for a metal's passage through a known opening. Against related measurements, mostly on supported sheets or bulk crystals, r²SCAN+rVV10 missed two of our marks. Taking a top under the free atom's energy plus 0.3 eV as passable, it gave 4 of 5 reported outcomes (3 of them inferred with DFT's help), but not the only one that was blocked, Au at bilayer silica. For K on graphene it gave a binding 46% (0.46 eV) stronger, and a height just over 7% lower, than those on graphite, against marks of 25% and 7%. It met our marks on 6 bond lengths in graphene's holes (1.2% off on average; 4 are EXAFS fits of N-doped carbon powders) and on adatoms' sites and magnetism (5 of 6 right, but not Co's site).", "known_errors": "The search can miss a lower path or minimum. A second one, with other random starts and twice the effort, moved 5 of 58 random cases' barriers by over 0.1 eV: one down by 0.4 eV (53%), and four up by 8 to 14%. Another learned potential led DFT to a barrier over 0.1 eV lower in 2 of 27 (by 4 to 5%), and to such a deeper minimum in 1 of 28 (by 7% of its binding). Cells about twice as large moved 10 barriers by 0.05 eV on average (1.5% of their mean, but 45% of the smallest), and their binding energies by up to 7%, though the cases that depend most on the k-mesh weren't among them. In 4 cases VASP, on the same structures, differed by up to 0.02 eV in the barrier (at most 8%) and up to 0.13 eV in the binding energy (29% of that one).", "definitions": "A minimum counts if the guest has pulled none of the sheet's atoms from its place and lies within 3.4 Å of the defect's axis, or else only where no other was found. A landing is the lowest such one that an atom dropped from that side relaxed into, which can lie within the sheet, or at which the proposed paths stopped at over 2.3 Å from the middle on that side, if the way from there has the same top. A barrier is the path's top over that landing, so it leaves out the energy to get away again afterwards. The binding energy is the free atom's and the empty sheet's, less that of the deepest minimum that counts, which needn't lie on the path. A height is over the sheet's middle plane, as that lies about the atom. The solid metal is bcc Na. A stop at which one of the sheet's atoms has crossed to the other face is no landing.", "empty_sheet": {"cell": "Mo21Te41", "unstrained_lattice_constant_A": 3.54, "faces_are_alike": false, "widest_straight_channel_radius_to_the_nuclei_A": 1.93, "cell_moment_muB": {"r²SCAN+rVV10": 0.0, "HSE06+rVV10": 0.0, "rev-vdW-DF2": 0.0, "RPBE": 0.0}, "highest_filled_and_lowest_empty_level_from_the_upper_vacuum_eV": {"r²SCAN+rVV10": [-5.1, -4.12], "HSE06+rVV10": [-5.35, -3.97]}, "about": "This is the lowest form that was found from starts near the plain cut. One whose atoms have hopped to other sites could be lower.", "largest_move_as_the_opening_relaxed_A": 0.22}, "free_atom_moment_muB": {"r²SCAN+rVV10": 1.0, "HSE06+rVV10": 1.0, "rev-vdW-DF2": 1.0, "RPBE": 1.0}, "outcome": "On the way from below the atom meets a trap, out of which it has to climb about 3.8 eV in r²SCAN+rVV10, more than the barrier from that side.", "energies": {"barrier_from_above_eV": {"r²SCAN+rVV10": 3.96, "HSE06+rVV10": 3.63, "rev-vdW-DF2": 3.96, "RPBE": 4.01}, "barrier_from_below_eV": {"r²SCAN+rVV10": 3.3, "HSE06+rVV10": 3.0, "rev-vdW-DF2": 3.26, "RPBE": 3.29}, "binding_energy_eV": {"r²SCAN+rVV10": 2.33, "HSE06+rVV10": 2.52, "rev-vdW-DF2": 1.96, "RPBE": 1.74}, "top_over_the_free_atom_eV": {"r²SCAN+rVV10": 1.62, "HSE06+rVV10": 1.11, "rev-vdW-DF2": 2.0, "RPBE": 2.26}, "deepest_minimum_over_the_solid_metal_eV": {"r²SCAN+rVV10": -1.2}, "top_over_the_solid_metal_eV": {"r²SCAN+rVV10": 2.76}, "deepest_minimum_over_an_adatom_on_the_perfect_sheet_eV": {"r²SCAN+rVV10": -1.22, "HSE06+rVV10": -1.35, "rev-vdW-DF2": -1.13, "RPBE": -1.21}, "top_over_an_adatom_on_the_perfect_sheet_eV": {"r²SCAN+rVV10": 2.73, "HSE06+rVV10": 2.28, "rev-vdW-DF2": 2.83, "RPBE": 2.79}}, "agreement": {"barrier_from_above": "The 4 functionals span 0.38 eV (10% of r²SCAN+rVV10's value), and agree on the sign.", "binding_energy": "The 4 functionals span 0.78 eV (33% of r²SCAN+rVV10's value), and agree on the sign.", "top_over_the_free_atom": "The 4 functionals span 1.15 eV (71% of r²SCAN+rVV10's value), and agree on the sign."}, "rates": {"about": "log₁₀ of the passages a second of an atom at the upper landing, by Arrhenius's law with an assumed, and not calculated, attempt frequency of 10¹³ per second. It leaves out getting away on the far side, and the atom's leaving by easier ways.", "at_100_C": {"r²SCAN+rVV10": -40.5, "HSE06+rVV10": -36.0, "rev-vdW-DF2": -40.5, "RPBE": -41.2, "spread_in_decades": 5.1}, "at_400_C": {"r²SCAN+rVV10": -16.6, "HSE06+rVV10": -14.2, "rev-vdW-DF2": -16.6, "RPBE": -17.0, "spread_in_decades": 2.8}}, "landing_from_above": {"height_A": 2.69, "nearest_neighbours_A": {"Mo": [3.3, 3.32, 3.32]}, "guest_hirshfeld_moment_muB": 0.01, "guest_bader_charge_e": 0.85, "largest_move_of_a_sheet_atom_A": 0.14, "cell_moment_muB": {"r²SCAN+rVV10": 1.0, "HSE06+rVV10": 1.0, "rev-vdW-DF2": 1.0, "RPBE": 1.0}, "highest_filled_and_lowest_empty_level_from_the_upper_vacuum_eV": {"r²SCAN+rVV10": [-4.49, -3.84], "HSE06+rVV10": [-4.91, -3.75]}}, "landing_from_below": {"height_A": -4.03, "nearest_neighbours_A": {"Te": [3.06, 3.06, 3.09]}, "guest_hirshfeld_moment_muB": 0.0, "guest_bader_charge_e": 0.88, "largest_move_of_a_sheet_atom_A": 0.16, "cell_moment_muB": {"r²SCAN+rVV10": 1.0, "HSE06+rVV10": 1.0, "rev-vdW-DF2": 1.0, "RPBE": 1.0}, "highest_filled_and_lowest_empty_level_from_the_upper_vacuum_eV": {"r²SCAN+rVV10": [-4.75, -4.05], "HSE06+rVV10": [-5.22, -3.96]}}, "top_of_the_path": {"height_A": -1.86, "nearest_neighbours_A": {"Te": [2.59, 2.7, 2.82], "Mo": [3.02]}, "guest_hirshfeld_moment_muB": 0.01, "guest_bader_charge_e": 0.79, "sheet_bonds_opened": ["Mo–Te from 2.68 to 5.42 Å"], "sheet_bonds_made": ["Mo–Mo from 3.66 to 2.61 Å", "Mo–Mo from 3.66 to 2.62 Å", "Mo–Te from 4.66 to 2.89 Å", "Mo–Te from 4.59 to 2.83 Å"], "largest_move_of_a_sheet_atom_A": 1.89, "cell_moment_muB": {"r²SCAN+rVV10": 1.0, "HSE06+rVV10": 1.0, "rev-vdW-DF2": 1.0, "RPBE": 1.0}, "highest_filled_and_lowest_empty_level_from_the_upper_vacuum_eV": {"r²SCAN+rVV10": [-4.74, -4.36], "HSE06+rVV10": [-5.03, -4.34]}, "energy_of_bending_the_sheet_alone_eV": 3.25}, "path": {"about": "From above to below, in r²SCAN+rVV10, without the finer mesh. Energies count from the landing from above, and the images' include the smearing's entropy.", "steps": [{"minimum_eV": 0.0, "height_A": 2.69, "nearest_neighbours_A": {"Mo": [3.3, 3.32, 3.32]}}, {"hop": "climbed", "top_eV": 3.85, "images_height_A": [2.69, 1.63, 1.47, 0.2, -1.86, -3.33, -3.85, -3.14, -2.71], "images_eV": [0.0, 0.96, 1.34, 2.52, 3.85, 2.7, 1.57, 0.93, 0.72], "images_cell_moment_muB": [1.0, 3.0, 1.0, 1.0, 1.0, 1.0, 1.0, 1.0, 1.0]}, {"minimum_eV": 0.72, "height_A": -2.71, "nearest_neighbours_A": {"Te": [3.1, 3.29, 3.31], "Mo": [3.44, 3.49]}}, {"hop": "not climbed, as it looked far lower than the highest"}, {"minimum_eV": 0.0, "height_A": -2.62, "nearest_neighbours_A": {"Mo": [3.29, 3.31, 3.31]}}, {"hop": "not climbed, as it looked far lower than the highest"}, {"minimum_eV": 0.65, "height_A": -4.03, "nearest_neighbours_A": {"Te": [3.06, 3.06, 3.09]}}], "crosses_this_far_from_the_axis_A": 1.1, "higher_paths_tops_eV": [4.06]}, "structures": {"about": "Cartesian positions in Å, from r²SCAN+rVV10, of the guest and of 24 of the sheet's atoms about its way.", "cell": [[15.928, 3.065, 0.0], [-10.619, 12.261, 0.0], [0.0, 0.0, 18.0]], "empty": ["Mo -1.62 0.94 -0.09", "Te 0.00 0.00 -2.02", "Mo -3.53 4.06 0.01", "Te -1.71 2.95 1.76", "Te -1.78 3.03 -1.82", "Mo 3.49 -2.02 -0.03", "Mo 1.62 0.93 -0.09", "Te 3.41 0.00 1.76", "Te 3.51 0.03 -1.82", "Mo 0.00 4.03 -0.03", "Te 1.71 2.94 1.76", "Te 1.78 3.02 -1.81", "Mo 5.28 1.02 0.01", "Mo 3.53 4.06 0.02", "Te 5.30 3.05 1.82", "Te 5.32 3.07 -1.76", "Mo -3.49 -2.02 -0.03", "Te -1.70 -2.95 1.76", "Te -1.73 -3.06 -1.82", "Te -3.40 0.01 1.76", "Te -3.51 0.03 -1.81", "Mo -0.01 -1.87 -0.09", "Te 1.69 -2.94 1.76", "Te 1.72 -3.06 -1.81"], "landing_from_above": ["Na 0.00 0.07 2.57", "Mo -1.75 0.94 -0.11", "Te 0.00 0.02 -1.94", "Mo -3.53 4.07 0.01", "Te -1.73 2.96 1.75", "Te -1.78 3.06 -1.82", "Mo 3.51 -2.02 -0.03", "Mo 1.76 0.93 -0.11", "Te 3.46 -0.02 1.79", "Te 3.56 0.00 -1.86", "Mo 0.00 4.06 -0.02", "Te 1.73 2.95 1.75", "Te 1.78 3.06 -1.82", "Mo 5.29 1.00 0.01", "Mo 3.53 4.07 0.02", "Te 5.30 3.05 1.81", "Te 5.32 3.06 -1.77", "Mo -3.51 -2.02 -0.03", "Te -1.72 -2.96 1.78", "Te -1.74 -3.05 -1.81", "Te -3.46 -0.01 1.78", "Te -3.56 0.01 -1.85", "Mo -0.01 -1.90 -0.07", "Te 1.72 -2.95 1.77", "Te 1.74 -3.05 -1.81"], "landing_from_below": ["Na 1.84 1.03 -4.11", "Mo -1.67 0.97 -0.09", "Te -0.01 -0.03 -1.92", "Mo -3.51 4.07 0.01", "Te -1.71 2.96 1.77", "Te -1.78 3.05 -1.83", "Mo 3.52 -2.06 -0.02", "Mo 1.69 1.05 -0.12", "Te 3.41 0.02 1.73", "Te 3.56 -0.01 -1.80", "Mo -0.01 4.06 -0.03", "Te 1.71 2.99 1.77", "Te 1.78 3.11 -1.83", "Mo 5.31 1.03 0.01", "Mo 3.53 4.08 0.01", "Te 5.30 3.06 1.81", "Te 5.33 3.08 -1.77", "Mo -3.50 -2.02 -0.02", "Te -1.73 -2.98 1.78", "Te -1.79 -3.10 -1.86", "Te -3.41 0.00 1.77", "Te -3.53 0.02 -1.82", "Mo -0.06 -2.02 -0.12", "Te 1.69 -2.98 1.75", "Te 1.76 -3.09 -1.83"], "top_of_the_path": ["Na 1.17 0.98 -2.01", "Mo -1.97 0.67 -0.35", "Te -0.85 -0.55 -2.59", "Mo -3.47 3.96 -0.01", "Te -1.62 2.68 1.57", "Te -1.69 2.96 -1.87", "Mo 3.63 -2.14 -0.04", "Mo 3.22 1.94 -0.01", "Te 3.55 -0.08 1.76", "Te 3.77 -0.09 -1.82", "Mo 0.03 4.14 -0.03", "Te 1.78 3.23 1.84", "Te 1.94 3.56 -1.86", "Mo 5.56 0.79 0.06", "Mo 3.52 4.54 0.11", "Te 5.20 3.01 1.80", "Te 5.25 3.06 -1.62", "Mo -3.63 -2.10 -0.12", "Te -1.82 -2.95 1.71", "Te -2.02 -3.35 -1.96", "Te -3.51 -0.09 1.71", "Te -3.90 -0.08 -1.98", "Mo -0.36 -2.07 -0.37", "Te 1.53 -2.78 1.58", "Te 1.74 -3.04 -1.87"]}, "run_times": ["relaxation with r²SCAN+rVV10 in our DFT code (3 atoms): 9 s on 8 vCPUs (AMD EPYC).", "starting structures, relaxed by the learned potential PET-MAD-S 1.6 (62 atoms): 33 s on 4 vCPUs (AMD EPYC).", "r²SCAN+rVV10 relaxations in our DFT code, with searches for lower electronic states, 22 runs (62 to 63 atoms): 121 to 732 s each on 16 vCPUs (AMD EPYC, AMD EPYC 9755, Intel Xeon, Intel Xeon 6975P-C).", "a search for resting places and paths, by the learned potential PET-MAD-S 1.6 (63 atoms): 945 s on 8 vCPUs (AMD EPYC).", "r²SCAN+rVV10 climbing elastic band in our DFT code, with a search for lower electronic states at its top, 2 runs (63 atoms): 1,647 to 4,073 s each on 16 vCPUs (AMD EPYC, AMD EPYC 9755).", "single points in our DFT code, with searches for lower electronic states, by r²SCAN+rVV10, rev-vdW-DF2, RPBE, 5 runs (1 to 63 atoms): 30 to 2,545 s each on 16 vCPUs (AMD EPYC, Intel Xeon).", "HSE06+rVV10 single point in our DFT code, started from r²SCAN+rVV10's, with searches for lower electronic states, 2 runs (63 atoms): 1,404 to 2,668 s each on 16 vCPUs (AMD EPYC).", "HSE06+rVV10 single point in our DFT code, started from r²SCAN+rVV10's, with searches for lower electronic states (63 atoms): 58 s on one H100.", "single points in our DFT code, with searches for lower electronic states, by r²SCAN+rVV10 (62 atoms): 298 s on 16 vCPUs (AMD EPYC).", "HSE06+rVV10 single point in our DFT code, started from r²SCAN+rVV10's, with searches for lower electronic states, 2 runs (1 to 62 atoms): 17 to 49 s each on one H200.", "r²SCAN+rVV10 relaxation of the solid metal in our DFT code (1 atoms): 9 s on 8 vCPUs (AMD EPYC)."]}